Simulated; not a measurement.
{"formula": "GaAl3P4", "space_group": "P-43m", "property": "a dopant's or impurity's charge states, levels and formation energy", "of": {"defect": "I on P's site"}, "series": ["Guests on P's site in GaAl3P4 (P-43m)", "I on P's site in different crystals"], "results": {"r²SCAN": {"method": {"name": "r²SCAN supercell at one k-point, searched from several starting structures in PBEsol, corrected for its size, and set against HSE06's band edges, with the energies of the states that are stable or nearly so from a larger supercell of 96 atoms", "program": "VASP 6.6.1 for the supercells and the alignment of the band edges, and our DFT code for the host's permittivities, gap in HSE06 and competing phases, with our own scripts for the search, the relaxations and the size correction", "known_error": "As it's run here, against 16 measured levels of s and p elements on a site (12 in Si or Ge), this method was 0.09 eV off on average, or 7% of the gap (34% at worst), where guessing mid-gap is 31% off. That passed our mark. It gave no value for 2 more. The tests of the method as it's run here weren't blind: the calculation, and our rules for which values count, were refined after results on those cases had been seen, though nothing was fitted to them. Formation energies were checked only for 8 interstitial 3d metals in Si, and were 0.43 eV (16%) from measured ones on average, and mostly too low.", "formation_energies": "They are VASP's, all shifted by under 0.01 eV, which is our DFT code's difference from it on single points at a charge of +2, each with its own elements. That is because VASP's PAW files here are lighter."}, "values": {"host_band_gap_in_HSE06_eV": 2.31, "stable_charges": [2, 0], "further_charges_may_be_stable": true, "transition_levels": [{"charges": "+2/0", "above_valence_band_eV": 1.81, "below_conduction_band_eV": 0.5}], "formation_energy_with_fermi_level_at_valence_band_top_eV": {"+2": -0.25, "+1": 1.68, "0": 3.37}, "formation_energy_with_fermi_level_in_mid_gap_eV": 2.06, "growth_for_these_energies": {"favours_the_defect": "most", "chemical_potentials_from_elements_at_0_K_eV": {"I": -1.06, "P": -1.05}, "in_equilibrium_with": ["elemental Ga", "I₂ gas at 1000 K and 1 bar", "solid GaP from the Materials Project"]}}, "bader_charges": {"method": "Bader's partition of r²SCAN's density in our DFT code, on VASP's structures and spins, in units of e. They are usually much smaller than formal charges.", "by_the_cell's_charge": {"+2": {"guest": -0.75, "atom_that_it_replaces": -1.89, "nearest_neighbours": [{"element": "Ga", "count": 1, "mean_charge": 0.91, "in_the_perfect_crystal": 0.93}, {"element": "Al", "count": 3, "mean_charge": 2.19, "in_the_perfect_crystal": 2.21}]}, "0": {"guest": -0.83, "atom_that_it_replaces": -1.89, "nearest_neighbours": [{"element": "Al", "count": 3, "mean_charge": 2.18, "in_the_perfect_crystal": 2.21}]}}}, "second_code": {"method": "Our DFT code repeated the stable states in r²SCAN as single points on VASP's structures and spins, with its own PAW files and its own energies of the elements. It then searched each for a lower electronic state, with the spin free and the atoms held. The structures, the band edges, any change in a larger supercell and any hydrogen-like estimate are taken from the first calculation, so those aren't checked.", "levels_above_valence_band": {"(+2/0)": {"VASP_eV": 1.81, "dft_eV": 1.81, "difference_as_percent_of_the_gap": 0.1}}, "formation_energy_from_the_elements_in_mid_gap": {"VASP_eV": 2.04, "dft_eV": 2.04, "difference_as_percent": 0.1}, "search_by_charge": {"+2": "It found no state more than 0.05 eV lower.", "0": "It found no state more than 0.05 eV lower."}}}, "HSE06": {"method": {"name": "HSE06 supercell at one k-point, with the atoms relaxed from where r²SCAN left them after a search in PBEsol, and corrected for its size, with r²SCAN's changes of energy in a larger supercell of 96 atoms", "program": "Our DFT code, after the semilocal runs in VASP 6.6.1, with our own scripts for the search, the relaxations and the size correction", "known_error": "As it's run here, against 18 measured levels of s and p elements on a site (13 in Si or Ge), this method was 0.08 eV off on average, or 9% of the gap (36% at worst), and mostly too high, where guessing mid-gap is 32% off. That passed our mark. The tests of the method as it's run here weren't blind: the calculation, and our rules for which values count, were refined after results on those cases had been seen, though nothing was fitted to them."}, "values": {"host_band_gap_eV": 2.31, "stable_charges": [2, 0], "further_charges_may_be_stable": true, "transition_levels": [{"charges": "+2/0", "above_valence_band_eV": 1.82, "below_conduction_band_eV": 0.48}]}}, "DD-RSH-CAM": {"method": {"name": "DD-RSH-CAM supercell at one k-point, with the atoms relaxed from where r²SCAN left them after a search in PBEsol, and corrected for its size, with r²SCAN's changes of energy in a larger supercell of 96 atoms", "program": "Our DFT code, after the semilocal runs in VASP 6.6.1, with our own scripts for the search, the relaxations and the size correction", "known_error": "As it's run here, against 16 measured levels of s and p elements on a site (13 in Si or Ge), this method was 0.10 eV off on average, or 10% of the gap (42% at worst), and mostly too high, where guessing mid-gap is 31% off. That passed our mark. It gave no value for 2 more. The tests of the method as it's run here weren't blind: the calculation, and our rules for which values count, were refined after results on those cases had been seen, though nothing was fitted to them."}, "values": {"stable_charges": null, "transition_levels": null}}}, "agreement": "The functionals r²SCAN and HSE06 agree that this defect can turn positive (a donor level), and that it is stable at a charge of +2 and 0. A level counts here however deep it is, and needn't dope the crystal. Further charges may be stable in each. The defect has no settled list of charges in DD-RSH-CAM. The one level that can be compared is (+2/0): r²SCAN and HSE06 put it 78% and 79% of the way up their gaps, and differ by 1% of the gap. Levels that aren't settled in DD-RSH-CAM are left out of this comparison, and may differ more. These results aren't independent: the hybrids start from r²SCAN's structures and spins, or from each other's, and try no other charge, and r²SCAN takes HSE06's band edges.", "formation_energy_from_the_elements_in_mid_gap": {"about": "The guest comes from its element at 0 K, and any atom that it replaces returns to its own, so no compound limits their chemical potentials. The Fermi level is in the middle of HSE06's gap, and each method has its own lowest charge there. The elements have r²SCAN's structures and magnetic orders in each method, but for weak moments and moves worth under 0.05 eV, and any change that r²SCAN found in a larger supercell is added in each. Unless it's noted otherwise, the r²SCAN and rev-vdW-DF2 values are VASP's, shifted by our DFT code's difference from it on single points in r²SCAN. The HSE06 value comes from the same code and supercells as its levels, with no dispersion forces. The rev-vdW-DF2 value comes from single points in VASP on r²SCAN's structures and spins, at each charge within 0.5 eV of the lowest in r²SCAN. HSE06's and rev-vdW-DF2's formation energies haven't been checked against measurements.", "r²SCAN": {"program": "VASP, shifted towards our DFT code", "charge": 2, "energy_eV": 2.04}, "HSE06": {"program": "our DFT code", "charge": 2, "energy_eV": 1.98, "by_charge_with_fermi_level_at_valence_band_top_eV": {"+2": -0.32, "0": 3.32}}, "rev-vdW-DF2": {"program": "VASP, shifted towards our DFT code", "charge": 2, "energy_eV": 2.02}, "agreement": {"on_the_sign": "they agree", "spread_eV": 0.06, "spread_as_percent_of_the_mean_size": 3}}, "explaining_quantities": {"about": "These are for the first supercell, and the charges that came out stable, except those whose energy is only an estimate. Each functional relaxes from the last one's structure, and stops once it's predicted to gain under 8 meV more (16 in r²SCAN, after its first step), so distances may be a few hundredths of an Å off its own minimum, or still the last one's. One k-point can split bonds that should be equal, by as much as 6% for a soft centre in a narrow gap, and so a splitting of that size doesn't show a real distortion. A guest's move off its site may be false too. Orbitals are Kohn–Sham ones at the supercell's one k-point, which misses the band edges, and count from that functional's own valence-band top with no correction for the cell's charge, so they aren't transition levels. The nearest atoms needn't all be bonded.", "host_band_edges_on_r²SCAN's_structure_with_the_mean_potentials_aligned": {"r²SCAN": {"valence_band_top_eV": 0.0, "conduction_band_bottom_eV": 1.94}, "HSE06": {"valence_band_top_eV": -0.29, "conduction_band_bottom_eV": 2.02}}, "host_static_permittivity_in_r²SCAN_principal_values": [10.0, 10.0, 10.0], "r²SCAN": {"moments_and_shares": "within VASP's atomic spheres", "nearest_atoms_of_the_replaced_atom_Å": {"Al": [2.37, 2.37, 2.37], "Ga": [2.37]}, "by_charge": {"+2": {"nearest_atoms_Å": {"Al": [2.75, 2.76, 2.76], "Ga": [2.86]}, "guest_off_its_site_Å": 0.01, "largest_move_of_a_host_atom_Å": 0.48, "the_cell's_moment_μB": 0, "highest_filled_orbital": {"eV": -0.66, "percent_on_the_guest": 1}, "lowest_empty_orbital": {"eV": 2.02, "percent_on_the_guest": 5}}, "0": {"nearest_atoms_Å": {"Al": [2.7, 2.74, 2.74], "Ga": [3.63]}, "guest_off_its_site_Å": 0.06, "largest_move_of_a_host_atom_Å": 1.32, "the_cell's_moment_μB": 0, "highest_filled_orbital": {"eV": 1.38, "percent_on_the_guest": 1}, "lowest_empty_orbital": {"eV": 2.16, "percent_on_the_guest": 5}}}}, "HSE06": {"moments_and_shares": "Hirshfeld's and Voronoi's, in our DFT code", "nearest_atoms_of_the_replaced_atom_Å": {"Al": [2.37, 2.37, 2.37], "Ga": [2.37]}, "by_charge": {"+2": {"nearest_atoms_Å": {"Al": [2.75, 2.76, 2.76], "Ga": [2.87]}, "guest_off_its_site_Å": 0.02, "largest_move_of_a_host_atom_Å": 0.48, "the_cell's_moment_μB": 0, "highest_filled_orbital": {"eV": -0.7, "percent_on_the_guest": 1}, "lowest_empty_orbital": {"eV": 2.42, "percent_on_the_guest": 2}}, "0": {"nearest_atoms_Å": {"Al": [2.72, 2.74, 2.75], "Ga": [3.57]}, "guest_off_its_site_Å": 0.1, "largest_move_of_a_host_atom_Å": 1.3, "the_cell's_moment_μB": 0, "highest_filled_orbital": {"eV": 1.52, "percent_on_the_guest": 1}, "lowest_empty_orbital": {"eV": 2.55, "percent_on_the_guest": 3}}}}, "DD-RSH-CAM": {"moments_and_shares": "Hirshfeld's and Voronoi's, in our DFT code", "nearest_atoms_of_the_replaced_atom_Å": {"Al": [2.37, 2.37, 2.37], "Ga": [2.38]}, "by_charge": {"+2": {"is_settled": false, "nearest_atoms_Å": {"Al": [2.75, 2.76, 2.76], "Ga": [2.85]}, "guest_off_its_site_Å": 0.01, "largest_move_of_a_host_atom_Å": 0.47, "the_cell's_moment_μB": 0, "highest_filled_orbital": {"eV": -0.7, "percent_on_the_guest": 1}, "lowest_empty_orbital": {"eV": 2.6, "percent_on_the_guest": 2}}, "+1": {"is_settled": false, "nearest_atoms_Å": {"Al": [2.73, 2.81, 2.82], "Ga": [2.94]}, "guest_off_its_site_Å": 0.02, "largest_move_of_a_host_atom_Å": 0.56, "the_cell's_moment_μB": 1, "moment_on_the_guest_μB": 0.02, "highest_filled_orbital": {"eV": 1.98, "percent_on_the_guest": 2}, "lowest_empty_orbital": {"eV": 2.64, "percent_on_the_guest": 2}}, "0": {"is_settled": false, "nearest_atoms_Å": {"Al": [2.71, 2.74, 2.75], "Ga": [3.55]}, "guest_off_its_site_Å": 0.11, "largest_move_of_a_host_atom_Å": 1.28, "the_cell's_moment_μB": 0, "highest_filled_orbital": {"eV": 1.55, "percent_on_the_guest": 1}, "lowest_empty_orbital": {"eV": 2.73, "percent_on_the_guest": 3}}}}}, "structure": {"host": {"relaxed_in": "r²SCAN", "relaxed_by": "our DFT code", "cell": {"a": 5.473}, "sites": [["Ga", "1a", 0, 0, 0], ["Al", "3c", 0, 0.5, 0.5], ["P", "4e", 0.2502, 0.2502, 0.2502]], "starting_structure": "an ordered model of a disordered alloy, made by putting other elements into a structure from the Materials Project or the Crystallography Open Database and relaxing it with the learned potential PET-OMat"}, "defect_in_r²SCAN": {"supercell_vectors_Å": [[-5.473, -5.473, 5.473], [-5.473, 5.473, 5.473], [-5.473, 0.0, -10.945]], "the_16_nearest_atoms_from_the_guest_by_charge_Å": {"+2": [["Al", -1.59, 1.59, 1.59], ["Al", 1.6, 1.59, -1.59], ["Al", 1.6, -1.59, 1.59], ["Ga", -1.65, -1.65, -1.65], ["P", -2.77, -0.02, 2.75], ["P", -2.77, 2.76, -0.03], ["P", 0.03, 2.77, 2.77], ["P", -0.01, 2.76, -2.78], ["P", 2.77, -0.02, -2.77], ["P", -0.01, -2.78, 2.76], ["P", 2.78, 0.01, 2.77], ["P", 2.77, -2.77, -0.02], ["P", 2.78, 2.77, 0.01], ["P", -2.78, -2.79, 0.01], ["P", -2.78, 0.02, -2.79], ["P", 0.02, -2.79, -2.79]], "0": [["Al", 1.59, -1.51, 1.58], ["Al", -1.54, 1.6, 1.61], ["Al", 1.62, 1.59, -1.54], ["Ga", -2.08, -2.13, -2.08], ["P", -2.72, 0.09, -2.73], ["P", -2.72, -2.76, 0.12], ["P", 0.12, -2.76, -2.73], ["P", -2.74, 2.78, 0.02], ["P", -2.72, -0.01, 2.81], ["P", 0.03, 2.78, -2.74], ["P", 2.82, -0.01, -2.72], ["P", 0.05, -2.76, 2.8], ["P", 2.82, -2.75, 0.03], ["P", 0.07, 2.78, 2.8], ["P", 2.8, 0.04, 2.8], ["P", 2.81, 2.78, 0.05]]}}}, "notes": {"on all the methods": ["Charges from +2 to 0 were calculated, in a supercell of 48 atoms whose images lie 9.5 Å apart. There, at one mean-value k-point, away from Γ, VASP relaxed 35 defect structures with PBEsol, and then, with r²SCAN, the best at each charge that the defect held. A relaxation stops, often at its first step in the second functional, once it is predicted to gain under 4 meV more in the first or 8 meV in the second (16 after its first step), and that gain is counted. One that runs out of steps may have up to 50 meV left. The size correction (after Kumagai and Oba) uses a static permittivity of 10.0. Of the structures in PBEsol, 20 began from random distortions, at charges of +2, +1 and 0. Where PBEsol left other forms near the best there, the lowest few were relaxed in r²SCAN too. Last, three in PBEsol began from the best structure of a nearby charge. That stage found no clearly lower state that is counted.", "Every value leaves out spin–orbit coupling, which in r²SCAN narrows the host's gap by 0.02 eV (1%).", "The host was relaxed with its symmetry kept. On a coarser k-mesh that both codes took, VASP's gap with the supercell's PAW files differs from our DFT code's in HSE06 by +0.003 eV (+0.1%), and in DD-RSH-CAM by +0.009 eV (+0.4%).", "DD-RSH-CAM's share of exact exchange comes from the electronic permittivity in r²SCAN, and wasn't made self-consistent. Fitted to the screening in the random-phase approximation on r²SCAN's bands, its inverse range is 1.24 Å⁻¹.", "The search can still miss a lower structure. In 91 settled defects of a random sample, twelve further random starting structures at each charge that they held lowered the least energy at some Fermi level by over 0.1 eV in 11, in r²SCAN's first supercell. The median of those falls was 0.4 eV (17% of the gap), and the largest 1.9 eV. Counting unstable charges too, 27 of 424 states fell by over 0.1 eV. This record's values include no such further random structures.", "To scale any error here, 0.1 eV is 4.3% of this crystal's gap in HSE06. The tests and other runs of ours that the methods' notes cite mostly used earlier builds of the programs."], "on r²SCAN": ["Aligned by the mean electrostatic potential, HSE06's valence-band top lies 0.29 eV below r²SCAN's, and its conduction-band bottom 0.08 eV above r²SCAN's, whose gap is 1.94 eV with the supercell's settings. Unless it is said below, a deep level stays put while those edges move, so its depth changes by that edge's shift.", "With r²SCAN, VASP also relaxed the states that are stable or nearly so in a larger supercell, of 96 atoms whose images lie 13.4 Å apart, and corrected them likewise. That changed their energies by −0.04 eV at +2, −0.02 eV at +1 and −0.08 eV at 0. The results include those changes, while the structures and the relaxation that follows a capture are the first cell's. Any other charge takes the change of the nearest one that was repeated. Counting from the valence-band top, the first cell alone gave (+2/0) at 1.83 eV.", "The level (+2/0) takes more than one electron at once (negative U), and there the charge +1 lies 0.12 eV higher.", "At a charge of +2, it has 3 Al at 2.76 Å and 1 Ga at 2.86 Å, where P had 1 Ga at 2.37 Å and 3 Al at 2.37 Å. At a charge of 0, it has 3 Al at 2.70 to 2.74 Å, where P had 1 Ga at 2.37 Å and 3 Al at 2.37 Å (of which 1 Ga is now 3.63 Å away), and one Ga atom has moved 1.3 Å away from the defect's site.", "These energies put the crystal 3 meV per atom above its competing phases of other formulas, which is within the functional's error, so it is taken as level with them, which narrows the chemical potentials' range or fixes them.", "The following capture's numbers are only for information, and aren't settled, since a carrier has a wide orbital, which so small a cell confines. At a charge of 0 the defect can capture a hole from the valence-band top, which frees 1.69 eV. The atoms then move, by 6.2 amu^½ Å in mass-weighted distance. Any error in HSE06's gap passes into these energies. This capture is at the level (+1/0), 1.69 eV above the valence-band top and 0.62 eV below the conduction-band bottom. That isn't among the levels above, since the state at a charge of +1 misses being stable by 0.12 eV where it comes nearest. In that state, with one unpaired electron, it has 3 Al at 2.74 to 2.82 Å and 1 Ga at 2.92 Å, where P had 1 Ga at 2.37 Å and 3 Al at 2.37 Å.", "No run was made at a negative charge, since the search stops where PBEsol shows no level of the defect's own for more electrons, so such a state isn't ruled out.", "I₂ is taken as no richer than at 1000 K and 1 bar, and all else is at 0 K. With the Fermi level less than 0.13 eV above the valence-band top its energy is below zero, so it would form until it had pushed the Fermi level back.", "The supercell's shape and volume were held, and the strain around this I reaches its images, so the formation energies may be too high or too low.", "The chemical potentials rest on energies at 0 K in r²SCAN, by our DFT code, of the elements, the host and any competing phases, each relaxed within its symmetry and searched for lower magnetic states in small cells. Those phases were picked from lists of known and predicted crystals by earlier calculations and learned potentials' estimates, so one may have been missed. Unmeasured cells that seem to be only the host with a little of the guest weren't counted.", "Only the nearest neighbours are listed, so longer bonds may be left out."], "on HSE06": ["Our DFT code then relaxed the perfect cell and three of the defect's structures in HSE06, on the same lattice. The perfect cell's atoms hardly moved. The valence-band top and the gap of 2.31 eV are HSE06's by our DFT code for the crystal's own cell, whose atoms were relaxed likewise, but on a k-mesh and with its symmetry kept. That hardly changed the gap.", "At each structure's end our DFT code searched for a lower electronic state, with the net spin free. The atoms were held in that search, so it can miss a state that is lower only once they have moved. For the states that count it found none more than 0.03 eV lower.", "With r²SCAN, VASP also relaxed the states that are stable or nearly so in a larger supercell, of 96 atoms whose images lie 13.4 Å apart, and corrected them likewise. That changed their energies by −0.04 eV at +2, −0.02 eV at +1 and −0.08 eV at 0. HSE06 wasn't run in that cell, and its energies at those charges are given the same changes. Any other charge takes the change of the nearest one that was repeated.", "As the Fermi level rises through the gap, the defect's charge goes from +2 to 0. (+2/0) lies 1.82 eV above the valence-band top and 0.48 eV below the conduction-band bottom. It takes more than one electron at once, but there the charge +1 lies 0.02 eV higher, so near that a negative U isn't shown. No negative state was found to be stable in the gap.", "Counting from the valence-band top, the study from r²SCAN's energies, in the same gap, has (+2/0) at 1.81 eV.", "At a charge of +2, it has 3 Al at 2.76 Å and 1 Ga at 2.87 Å, where P had 1 Ga at 2.37 Å and 3 Al at 2.37 Å. At a charge of 0, it has 3 Al at 2.72 to 2.75 Å, where P had 1 Ga at 2.37 Å and 3 Al at 2.37 Å (of which 1 Ga is now 3.57 Å away), and one Ga atom has moved 1.3 Å away from the defect's site.", "The defect's own relaxation in HSE06 gained 0.00 eV at +2, 0.01 eV at +1 and 0.01 eV at 0.", "The following capture's numbers are only for information, and aren't settled, since one of its two states isn't counted as stable. At a charge of 0 the defect can capture a hole from the valence-band top, which frees 1.80 eV. The atoms then move, by 6.3 amu^½ Å in mass-weighted distance, and give 0.29 eV to phonons, so the emission peaks at 1.51 eV. By the forces that set off that motion, the phonons' mean energy is 32 meV, and so the Huang–Rhys factor is 9.0. That makes the band 0.23 eV wide at half its height in the cold, and 0.31 eV at 300 K. The two states' parabolas cross 2.0 eV up, which is the classical barrier to capture without light. Any error in HSE06's gap passes into these energies. This capture is at the level (+1/0), 1.80 eV above the valence-band top and 0.50 eV below the conduction-band bottom. That isn't among the levels above, since the state at a charge of +1 misses being stable by 0.02 eV where it comes nearest. In that state, with one unpaired electron and 34% of the atoms' spin on one Ga and six Al, it has 3 Al at 2.73 to 2.82 Å and 1 Ga at 2.96 Å, where P had 1 Ga at 2.37 Å and 3 Al at 2.37 Å.", "No run was made at a negative charge, since the search stops where PBEsol shows no level of the defect's own for more electrons, so such a state isn't ruled out.", "Only the nearest neighbours are listed, so longer bonds may be left out."], "on DD-RSH-CAM": ["Our DFT code then relaxed the perfect cell and three of the defect's structures in DD-RSH-CAM, on the same lattice. The perfect cell's atoms moved by up to 0.01 Å, which gained 0.01 eV, and the defect's structures were given the same moves beforehand. The valence-band top and the gap of 2.46 eV are DD-RSH-CAM's by our DFT code for the crystal's own cell, whose atoms were relaxed likewise, but on a k-mesh and with its symmetry kept. That widened the gap by 0.01 eV. DD-RSH-CAM's share of exact exchange falls from 100% at short range to 13% at long range, which is the inverse of the crystal's electronic permittivity, and is half way between at 0.4 Å.", "At each structure's end our DFT code searched for a lower electronic state, with the net spin free. The atoms were held in that search, so it can miss a state that is lower only once they have moved. For the states that count it found none more than 0.03 eV lower.", "With r²SCAN, VASP also relaxed the states that are stable or nearly so in a larger supercell, of 96 atoms whose images lie 13.4 Å apart, and corrected them likewise. That changed their energies by −0.04 eV at +2, −0.02 eV at +1 and −0.08 eV at 0. DD-RSH-CAM wasn't run in that cell, and its energies at those charges are given the same changes. Any other charge takes the change of the nearest one that was repeated.", "Its levels in DD-RSH-CAM aren't settled, since at a charge of +1 a carrier has a wide orbital, which in so small a cell gains up to 0.2 eV too much by exchange with itself.", "Counting from the valence-band top, the study from r²SCAN's energies, in HSE06's gap of 2.3 eV, has (+2/0) at 1.81 eV. That puts (+2/0) 0.50 eV below HSE06's conduction-band bottom.", "These further numbers aren't settled. By DD-RSH-CAM's own states, at +2, +1 and 0, (+2/+1) lies 0.55 eV below the conduction-band bottom, and (+1/0) lies 0.52 eV below the conduction-band bottom. The energy of so spread an electron depends on the cell. At its one k-point, the perfect crystal's lowest empty level lies 0.46 eV above the conduction-band bottom, and the electron gains up to 0.24 eV by exchange with itself."]}, "run_times": ["HSE06 single point, with a search for lower states, in our DFT code, 2 runs (48 atoms): 61 to 92 s each on 8 vCPUs (AMD EPYC).", "HSE06 relaxation, with a search for lower states, in our DFT code, 4 runs (48 atoms): 26 to 306 s each on 8 vCPUs (AMD EPYC, Intel Xeon).", "HSE06 band edges of the host in our DFT code (8 atoms): 6 s on 16 vCPUs (AMD EPYC).", "HSE06 relaxation of the host's own cell in our DFT code (8 atoms): 13 s on 8 vCPUs (AMD EPYC).", "HSE06 band edges of the host in our DFT code (8 atoms): 11 s on 8 vCPUs (AMD EPYC).", "DD-RSH-CAM single point, with a search for lower states, in our DFT code (48 atoms): 70 s on 8 vCPUs (AMD EPYC).", "DD-RSH-CAM relaxation, with a search for lower states, in our DFT code, 4 runs (48 atoms): 40 to 535 s each on 8 vCPUs (AMD EPYC, Intel Xeon).", "DD-RSH-CAM band edges of the host in our DFT code (8 atoms): 5 s on 16 vCPUs (AMD EPYC).", "DD-RSH-CAM relaxation of the host's own cell in our DFT code (8 atoms): 17 s on 8 vCPUs (AMD EPYC).", "DD-RSH-CAM band edges of the host in our DFT code (8 atoms): 25 s on 8 vCPUs (Intel Xeon).", "HSE06 single point of a reference in our DFT code, 2 runs (4 atoms): 9 to 17 s each on 8 vCPUs (AMD EPYC).", "r²SCAN single point, with a search for lower states, in our DFT code, 3 runs (48 atoms): 21 to 42 s each on 8 vCPUs (AMD EPYC, Intel Xeon).", "r²SCAN single point of a reference in our DFT code, 2 runs (4 atoms): 3 s each on 8 vCPUs (AMD EPYC)."]}